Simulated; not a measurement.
{"formula": "CrRuO4", "space_group": "I4_1md", "property": "magnetic ground state among collinear orders", "method": {"name": "r²SCAN+U (U = 1 eV on Cr)", "program": "dft", "known_error": "On oxides and halides with a U in our tests, it told rightly whether a magnet has a net moment or is an antiferromagnet in 158 of 184, missed measured ordered moments by 0.3 μB on average, and gave an order to 10 of 11 that really have none. Its competing phases and elements may have used one too. Put on one zero, their energies agreed within 0.13 meV per atom in nine of ten, but about one magnetic run in fifty ended in another state."}, "notes": ["The moments are spins alone, and a site's is that within a sphere whose radius is about 0.4 of its atom's shortest bond. That holds only a third to three quarters of a 4d or 5d ion's spin.", "A label such as O1 counts that element's sites, in the structure's order.", "The polarisation is averaged over about 0.1 eV."], "caution": "Some of these results are doubtful; see the notes after them.", "values": {"magnetic_order": "ferrimagnetic", "kind_of_order_is_decided_in_this_method": true, "net_moment_μB_per_formula_unit": 0.0, "site_moments_μB": {"Cr": 2.22, "Ru": -1.36, "O1": -0.22, "O2": -0.16}, "spin_polarisation_at_fermi_level_percent": 100, "whole_band_gap_of_the_insulating_spin_eV": 2.08, "list_of_orders": [{"order": "the ground state's order (spins opposed in all of the Cr–Ru pairs at 2.90 Å, all at 3.52 Å, none of the Cr–Cr pairs at 3.55 Å and all of the Cr–Ru pairs at 3.57 Å)", "energy_meV_per_magnetic_atom": 0}, {"order": "spins opposed in none of the Cr–Ru pairs at 2.90 Å, all at 3.52 Å, all of the Cr–Cr pairs at 3.55 Å and all of the Cr–Ru pairs at 3.57 Å", "energy_meV_per_magnetic_atom": 26}, {"order": "spins opposed in half of the Cr–Ru pairs at 2.90 Å, all at 3.52 Å, half of the Cr–Cr pairs at 3.55 Å and none of the Cr–Ru pairs at 3.57 Å", "energy_meV_per_magnetic_atom": 35}]}, "structure": {"cell": {"a": 6.441, "c": 5.934}, "sites": [["Cr", "4a", 0, 0, 0], ["Ru", "4a", 0, 0, 0.4889], ["O", "8b", 0, 0.1996, 0.2519], ["O", "8b", 0, 0.1925, 0.7469]], "relaxed_in": "r²SCAN+U (U = 1 eV on Cr)", "starting_structure": "a calculated one from the Alexandria database"}, "ground_state": {"method": "r²SCAN+U", "program": "dft", "energy_above_hull_meV_per_atom": 0}, "notes_on_the_results": {"notes": ["By their coarse meshes of k-points, the list's energies can be several meV off.", "Spins are opposed in all of the Cr–Ru pairs at 2.90 Å and in all at 3.03 Å.", "This is the lowest state found from 21 collinear starts. The list's distances and energies, per Cr or Ru atom, are from rougher runs with fewer k-points, on one structure close to the final one. With the two compared states relaxed and with the full k-points, this state lies 52 meV per Cr or Ru atom below the state whose large Cr spins are parallel. The list leaves out further states, from +75 up.", "In the relaxed state with parallel spins, an ion's moment is under half of its size here, so that difference isn't a coupling of the spins.", "The electrons with a U may settle in several states, and this is the lowest that a search found in this cell.", "It is a half-metal, with its gap in the spin of the negative moments.", "The crystal comes out as a metal with its U, which suits insulators: a U favours moments, and an order of charges or orbitals that would open a gap can be missed.", "The ground state leaves out spin–orbit coupling, which is strong on Ru, and can change or remove the moments, and with them the order and any gap."]}}